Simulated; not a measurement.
{"material": "amorphous SiO₂/largely crystalline HfO₂ with an oxide layer of 75% Ho and 25% Ce", "family": "dipole layers between amorphous silica and largely crystalline hafnia", "design": {"dopant": "Ho", "codopant": "Ce", "share": 25}, "added_cations_1e14_per_cm2": {"Ce": 1.81, "Ho": 5.44}, "method": "Learned potentials made this structure. NEP89 quenched the two films, and PET-MAD relaxed them, and then, with every mass set to 25 u, melted the middle of the stack at 5000 K, held it at 3200 K for 4.5 ps, cooled it to 1400 K in 9 ps and then to 100 K, and relaxed it. r²SCAN in our DFT code at 500 eV (PAW, Γ point, dipole correction) then relaxed it for up to 12 steps, towards 0.12 eV/Å. Atoms tagged 0 stayed where the potentials put them, and those tagged 2 moved as one body. The undoped stacks' and crystalline oxides' values were calculated beforehand in our DFT code, with the same PAW files. A threshold shift is the vacuum step of a blank, which is the same stack with a layer of HfO₂, less this stack's. The learned potential is poor for open 4f shells, so it melted Y in place of Ho, and only the DFT relaxation tells the two apart. There Ho is trivalent, with its 4f electrons held in the core, so their levels are left out of the gap.", "check_against_measurements": "This method missed its check: for six elements, differences between mean shifts were 0.32 V off, where 0.25 was allowed and predicting no change gives 0.44. That supports a large change's direction, and not its size. The other quantities are unchecked. No measured shift was compared for Ce. No measured shift was compared for Ho.", "limits": "There is no silicon channel, gate metal or fixed charge, and the layer was put at the interface by hand. The potentials have no explicit long-range electrostatics. PET-MAD's energies favour large dipoles more than r²SCAN's do, so it probably exaggerates differences between layers. The slab's free faces can set its gap. The melt's height is fixed by an assumed volume for each oxide, which the added thickness mostly repeats.", "note": "This is one small glass. Its step scatters from glass to glass by 0.6 to 1.2 V, depending on the layer, so only the mean of many is a prediction. A state's shares are as our DFT code divides it among the atoms, and another division would give other shares.", "caution": "Some of these results are doubtful; see the notes after them.", "zero_of_the_shifts": "The blank only adds HfO₂ to HfO₂, which should shift nothing, yet its vacuum step lies 0.26 ± 0.05 V from that of the stack with no layer, for an unknown cause. So the zero of these shifts is unsure by about that much, and those from the blank were mostly more negative than the measured ones.", "threshold_shift_of_all_cells_V": {"mean": -0.411, "standard_error": 0.067, "cells": 126, "mean_from_the_stack_with_no_layer": -0.133}, "r2SCAN": {"vacuum_step_hafnia_less_silica_eV": -0.501, "slab_gap_eV": 1.843, "highest_filled_state_shares": {"O": 0.94, "Si": 0.0, "Hf": 0.03, "Ho": 0.03, "Ce": 0.0}, "lowest_empty_state_shares": {"O": 0.03, "Si": 0.0, "Hf": 0.0, "Ho": 0.0, "Ce": 0.97}, "threshold_shift_V": -1.275, "largest_force_left_eV_per_angstrom": 0.118, "dopants": {"Ce": {"effective_coordination_number": 3.26, "oxygen_bond_angstrom": 2.116, "share_of_its_oxygens_on_Si": 0.0, "share_of_its_oxygens_on_Hf": 0.57}, "Ho": {"effective_coordination_number": 5.05, "oxygen_bond_angstrom": 2.237, "share_of_its_oxygens_on_Si": 0.58, "share_of_its_oxygens_on_Hf": 0.46}}, "Si_O_Si_bridges": 39, "oxygens_on_one_Si": 17, "O_O_bonds": 0}, "structure_from_the_learned_potentials": {"cell_angstrom": [10.5, 10.5, 30.0], "elements": "O O Si O Si Si Si O O O O Si O O O O O O O Si O Si O Si O Si Si O O Si O Si O O O O O Si O O Si O Si Si O O Si O O O O Si Si O O O Si O Si O O O O O O O O Si O Si Si O O O O O Hf O O Hf Hf Hf O O Hf O O O O O Hf O O Hf Hf Hf Hf O O O O O Hf O Hf O O O Hf O O O O O O O Hf Hf Hf Hf Hf O Hf Hf O O O O O O Hf O O Hf O O O Hf O O Hf O O O Ho Ho O Ho O O O O O Ho O Ce O O Ho Ho O Ce O O O", "tags": "101011100100100101101010100100100100001110111010000001001110011101100010112121111111211222211212121111211221211222221111112121111111211112211111111111111111111111111", "positions_angstrom": [[3.372, 1.375, 10.218], [4.858, 1.587, 7.808], [3.631, 6.2, 12.088], [4.294, 5.002, 6.886], [3.396, 0.567, 11.636], [9.178, 2.527, 13.22], [2.285, 8.718, 12.767], [9.667, 4.363, 6.291], [8.791, 8.791, 8.434], [8.046, 2.224, 14.275], [9.619, 6.216, 7.954], [8.195, 3.984, 6.912], [4.698, 5.969, 10.868], [8.882, 0.385, 5.34], [7.023, 5.058, 6.555], [10.348, 3.806, 10.358], [2.601, 3.229, 6.075], [0.169, 1.82, 13.351], [8.622, 1.842, 11.821], [2.325, 1.642, 6.176], [3.059, 8.963, 14.152], [7.65, 1.052, 6.185], [4.458, 3.322, 14.477], [9.894, 7.629, 8.69], [3.107, 1.366, 15.625], [5.708, 5.776, 7.143], [1.197, 8.036, 6.415], [9.569, 5.11, 17.865], [0.794, 8.129, 8.012], [0.125, 5.529, 6.86], [5.884, 8.23, 10.161], [8.999, 10.402, 8.44], [2.305, 1.253, 7.779], [6.337, 8.314, 12.706], [0.942, 1.291, 5.433], [7.701, 0.554, 7.737], [5.988, 5.991, 8.731], [3.509, 1.893, 8.686], [7.126, 10.329, 11.025], [0.782, 8.01, 12.805], [5.068, 6.952, 9.63], [0.524, 9.231, 5.562], [6.017, 9.239, 11.422], [4.106, 1.783, 14.33], [9.616, 2.972, 16.313], [8.339, 3.732, 8.508], [10.101, 3.569, 17.716], [3.242, 3.494, 8.695], [4.696, 9.592, 7.252], [5.389, 7.23, 6.482], [7.774, 2.646, 6.132], [4.857, 0.524, 6.55], [4.173, 8.086, 7.159], [7.796, 4.838, 10.886], [3.883, 7.493, 8.653], [3.593, 0.827, 5.567], [8.859, 4.119, 9.998], [0.733, 8.479, 16.568], [9.898, 8.069, 11.882], [1.544, 5.079, 7.52], [6.196, 0.616, 5.652], [9.382, 9.605, 12.054], [9.676, 4.086, 13.058], [10.092, 7.596, 10.316], [0.556, 6.672, 5.794], [9.366, 0.492, 9.863], [3.245, 1.705, 12.82], [10.387, 0.167, 5.92], [2.803, 8.039, 6.298], [2.924, 4.26, 7.29], [8.63, 0.324, 11.284], [10.269, 0.291, 7.53], [2.622, 2.882, 21.886], [8.574, 0.994, 21.859], [6.11, 4.574, 22.837], [7.158, 5.232, 14.525], [1.835, 6.32, 23.814], [5.047, 6.361, 21.331], [3.351, 4.755, 19.96], [1.756, 6.311, 20.061], [5.953, 2.704, 18.718], [3.727, 0.748, 17.578], [8.056, 8.104, 17.984], [8.48, 8.12, 21.91], [9.52, 1.071, 23.591], [3.195, 1.066, 20.006], [0.664, 1.449, 20.045], [6.108, 1.073, 22.844], [8.306, 2.821, 23.938], [3.165, 8.072, 23.775], [6.998, 6.326, 22.218], [7.13, 10.062, 15.989], [10.193, 9.624, 19.844], [1.835, 9.817, 23.817], [4.053, 8.097, 21.91], [6.999, 2.822, 22.219], [2.154, 2.904, 19.693], [8.304, 6.316, 23.934], [4.292, 5.626, 16.481], [2.238, 10.072, 18.097], [9.335, 3.036, 19.071], [8.579, 0.554, 17.972], [9.522, 4.572, 23.579], [1.641, 3.891, 14.47], [6.249, 9.169, 17.769], [3.161, 1.069, 23.765], [0.084, 2.814, 22.875], [4.553, 6.024, 13.417], [6.998, 9.823, 22.222], [8.541, 4.41, 21.794], [10.324, 6.827, 19.915], [8.304, 9.817, 23.944], [0.083, 6.319, 22.878], [0.082, 9.817, 22.887], [6.108, 8.073, 22.846], [0.795, 4.567, 24.651], [4.122, 4.584, 21.963], [4.1, 1.088, 21.942], [8.071, 1.41, 16.099], [9.321, 5.0, 19.947], [3.409, 4.976, 14.806], [2.005, 6.471, 15.002], [9.52, 8.072, 23.587], [8.755, 8.201, 19.86], [3.163, 4.573, 23.763], [5.298, 0.763, 14.231], [1.185, 3.148, 17.806], [2.53, 10.011, 21.969], [9.178, 6.815, 15.538], [3.885, 2.71, 18.271], [4.485, 5.855, 18.454], [5.0, 9.816, 21.425], [0.795, 1.072, 24.66], [9.062, 1.053, 19.788], [7.771, 6.342, 20.294], [2.6, 8.184, 20.345], [0.777, 4.466, 20.277], [1.834, 2.818, 23.812], [0.794, 8.066, 24.659], [7.459, 9.754, 20.175], [1.671, 10.086, 20.032], [2.607, 6.24, 21.977], [6.361, 7.653, 16.044], [5.055, 2.862, 21.288], [0.894, 1.912, 15.439], [9.188, 8.943, 16.246], [5.194, 7.676, 18.61], [5.425, 9.189, 14.622], [6.823, 2.687, 17.005], [9.844, 0.4, 15.589], [6.098, 4.721, 18.62], [2.417, 5.173, 12.199], [4.697, 10.136, 11.694], [6.983, 6.03, 12.596], [7.272, 2.302, 20.215], [2.568, 8.002, 16.505], [5.551, 0.546, 18.386], [3.151, 7.713, 11.823], [0.031, 5.906, 14.181], [1.229, 3.38, 12.182], [2.124, 10.08, 11.854], [7.386, 5.87, 16.396], [4.458, 9.518, 16.632], [9.018, 6.964, 12.638], [2.456, 6.484, 18.232]]}, "structure_after_r2SCAN": {"cell_angstrom": [10.5, 10.5, 30.0], "elements": "O O Si O Si Si Si O O O O Si O O O O O O O Si O Si O Si O Si Si O O Si O Si O O O O O Si O O Si O Si Si O O Si O O O O Si Si O O O Si O Si O O O O O O O O Si O Si Si O O O O O Hf O O Hf Hf Hf O O Hf O O O O O Hf O O Hf Hf Hf Hf O O O O O Hf O Hf O O O Hf O O O O O O O Hf Hf Hf Hf Hf O Hf Hf O O O O O O Hf O O Hf O O O Hf O O Hf O O O Ho Ho O Ho O O O O O Ho O Ce O O Ho Ho O Ce O O O", "tags": "101011100100100101101010100100100100001110111010000001001110011101100010112121111111211222211212121111211221211222221111112121111111211112211111111111111111111111111", "positions_angstrom": [[3.375, 1.337, 10.192], [4.858, 1.587, 7.808], [3.536, 6.176, 12.066], [4.294, 5.002, 6.886], [3.264, 0.533, 11.602], [8.931, 2.53, 13.164], [2.113, 8.678, 12.665], [9.667, 4.363, 6.291], [8.791, 8.791, 8.434], [7.742, 2.161, 14.132], [9.619, 6.216, 7.954], [8.195, 3.984, 6.912], [4.653, 5.96, 10.877], [8.882, 0.385, 5.34], [7.023, 5.058, 6.555], [10.261, 3.852, 10.411], [2.601, 3.229, 6.075], [-0.087, 1.812, 13.344], [8.463, 1.875, 11.718], [2.325, 1.642, 6.176], [2.866, 8.924, 14.057], [7.65, 1.052, 6.185], [4.128, 3.323, 14.455], [9.894, 7.629, 8.69], [2.747, 1.352, 15.549], [5.708, 5.776, 7.143], [1.197, 8.036, 6.415], [9.182, 5.127, 17.739], [0.794, 8.129, 8.012], [0.125, 5.529, 6.86], [5.846, 8.209, 10.191], [8.999, 10.402, 8.44], [2.305, 1.253, 7.779], [6.252, 8.357, 12.724], [0.942, 1.291, 5.433], [7.701, 0.554, 7.737], [5.988, 5.991, 8.731], [3.509, 1.893, 8.686], [6.976, 10.375, 10.962], [0.605, 8.027, 12.776], [5.05, 6.933, 9.635], [0.524, 9.231, 5.562], [5.922, 9.257, 11.432], [3.8, 1.775, 14.311], [9.238, 2.989, 16.183], [8.339, 3.732, 8.508], [9.711, 3.588, 17.59], [3.242, 3.494, 8.695], [4.696, 9.592, 7.252], [5.389, 7.23, 6.482], [7.774, 2.646, 6.132], [4.857, 0.524, 6.55], [4.173, 8.086, 7.159], [7.665, 4.859, 10.854], [3.883, 7.493, 8.653], [3.593, 0.827, 5.567], [8.774, 4.143, 10.022], [0.352, 8.392, 16.596], [9.744, 8.063, 11.856], [1.544, 5.079, 7.52], [6.196, 0.616, 5.652], [9.179, 9.585, 12.017], [9.436, 4.082, 13.045], [10.04, 7.583, 10.311], [0.556, 6.672, 5.794], [9.327, 0.482, 9.87], [3.016, 1.665, 12.771], [10.387, 0.167, 5.92], [2.803, 8.039, 6.298], [2.924, 4.26, 7.29], [8.492, 0.338, 11.238], [10.269, 0.291, 7.53], [2.219, 2.873, 21.744], [8.161, 0.97, 21.714], [5.695, 4.571, 22.698], [6.963, 5.172, 14.399], [1.42, 6.318, 23.675], [4.643, 6.356, 21.187], [2.96, 4.754, 19.834], [1.368, 6.314, 19.927], [5.588, 2.71, 18.583], [3.368, 0.738, 17.507], [7.704, 8.109, 17.865], [8.063, 8.126, 21.779], [9.105, 1.069, 23.453], [2.811, 1.045, 19.842], [0.286, 1.454, 19.914], [5.693, 1.071, 22.706], [7.891, 2.819, 23.8], [2.75, 8.069, 23.637], [6.583, 6.324, 22.08], [6.802, 10.015, 15.909], [9.796, 9.639, 19.737], [1.42, 9.815, 23.679], [3.645, 8.095, 21.781], [6.584, 2.82, 22.081], [1.77, 2.909, 19.565], [7.889, 6.313, 23.796], [3.96, 5.62, 16.383], [1.847, 10.061, 17.952], [8.956, 3.05, 18.942], [8.22, 0.572, 17.859], [9.107, 4.569, 23.44], [1.32, 3.9, 14.434], [5.897, 9.172, 17.709], [2.746, 1.067, 23.626], [-0.331, 2.811, 22.737], [4.406, 6.13, 13.432], [6.584, 9.821, 22.084], [8.131, 4.406, 21.659], [9.939, 6.827, 19.795], [7.889, 9.815, 23.806], [-0.332, 6.317, 22.74], [-0.333, 9.815, 22.748], [5.693, 8.071, 22.707], [0.38, 4.564, 24.513], [3.715, 4.58, 21.84], [3.693, 1.085, 21.81], [7.7, 1.386, 15.978], [8.936, 5.002, 19.835], [3.104, 5.004, 14.691], [1.683, 6.48, 14.898], [9.106, 8.069, 23.449], [8.376, 8.2, 19.749], [2.748, 4.571, 23.625], [5.016, 0.778, 14.288], [0.792, 3.145, 17.677], [2.12, 10.009, 21.829], [8.802, 6.852, 15.452], [3.52, 2.718, 18.139], [4.121, 5.842, 18.362], [4.587, 9.813, 21.296], [0.38, 1.069, 24.522], [8.699, 1.077, 19.666], [7.38, 6.341, 20.165], [2.206, 8.184, 20.19], [0.392, 4.464, 20.152], [1.419, 2.816, 23.673], [0.379, 8.063, 24.52], [7.019, 9.714, 20.016], [1.276, 10.078, 19.892], [2.204, 6.248, 21.843], [5.962, 7.616, 15.959], [4.649, 2.857, 21.143], [0.551, 1.915, 15.436], [8.857, 8.943, 16.177], [4.82, 7.669, 18.506], [5.132, 9.17, 14.562], [6.487, 2.705, 16.881], [9.514, 0.396, 15.53], [5.733, 4.716, 18.509], [2.427, 5.04, 12.248], [4.564, 10.089, 11.742], [6.826, 6.061, 12.548], [6.895, 2.326, 20.086], [2.224, 8.011, 16.436], [5.205, 0.57, 18.275], [2.934, 7.629, 11.723], [-0.311, 5.881, 14.205], [1.027, 3.379, 12.256], [1.995, 10.029, 11.727], [7.026, 5.849, 16.296], [4.111, 9.515, 16.555], [8.857, 6.946, 12.581], [2.099, 6.474, 18.104]]}, "notes_on_the_results": {"known_limit": "Where our DFT code holds a lanthanide's 4f shell in the core, it uses pslibrary's PAW files with an added f projector. That projector was set by agreement with VASP, so a repeat in VASP isn't wholly independent. "}, "run_times": ["melt and quench of 2 cells with the learned potential PET-MAD, 64 runs (165 atoms): 2,097 to 5,542 s each on 4 vCPUs (AMD EPYC, Intel Xeon).", "r²SCAN relaxation in our DFT code, 128 runs (165 atoms): 341 to 6,477 s each on 16 vCPUs (AMD EPYC, Intel Xeon).", "HSE06 single point in our DFT code, 4 runs (165 atoms): 601 to 777 s each on 16 vCPUs (AMD EPYC)."]}